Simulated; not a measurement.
{"series": "Wet etching by HF, with 3 further water molecules: Si–OSi(OH)₃, with OH or CH₃ on the centre", "what_changes": "the number of CH₃ groups on the centre", "about": "These values are gathered from the members' own records, and the series may have further members that aren't given here. A pair of members is compared in the methods that have both. The methods disagree on it if two put it in opposite orders, each by more than any stated margin, and it's otherwise too close to tell if one is within that margin. Signs are counted likewise. A percentage is null where the mean size is within the margin. Agreement between methods doesn't show that they're right.", "quantities": [{"quantity": "the free-energy barrier at 25 °C, in kJ/mol, as the largest rise from the separate reactants, their complex or an intermediate", "methods_and_checks": ["Each cluster is a free molecule, whose name gives the bond that breaks after a dash, or as atoms 1 and 2 of its SMILES, and one step's rate isn't a film's etch rate. The functionals' values are def2-TZVPD single points by PySCF 2.15.1, in SMD water unless another continuum is named, on B3LYP-D4's structures, which a learned potential proposed, and with B3LYP-D4's vibrations. Any CCSD(T) is Psi4 1.11's DLPNO, with MP2's correction to the basis limit and ωB97M-V's solvation. The separate reactants are the cluster alone, and the etchant with its waters, each at 1 mol/L but for water, which is pure. Every method's barrier is along the path whose top is the lowest found by ωB97M-V, though it may start from a minimum beside that path, and every method's highest free energy is on that same path, which needn't be the lowest by the other methods. These calculations missed their check against measurements. ωB97M-V's barriers are 13 kJ/mol (17%) off on average for molecules in water, and order 49 of 53 clearly different pairs rightly, but its differences are about as far off as the measured ones are large. Against films' etch rates it's 27 kJ/mol (30%) off for Si, Ge and their compounds, and 44 (54%) too low for metals' oxides. It orders only 24 of 35 clear pairs of films rightly, and wrongly makes nitride faster than silica in dilute HF, and Ge slower than Si in H₂O₂."], "members": [{"member": "Si(OH)₃–OSi(OH)₃", "note": "Associative.", "ωB97M-V": 58.3, "PBE0-D3(BJ)": 54.5, "r²SCAN-D4": 47.8, "LC-ωPBE-D3(BJ)": 59.5, "CCSD(T)": 71.1, "ωB97M-V in C-PCM": 62.7}, {"member": "Si(CH₃)(OH)₂–OSi(OH)₃", "note": "Associative.", "ωB97M-V": 75.2, "PBE0-D3(BJ)": 71.7, "r²SCAN-D4": 64.4, "LC-ωPBE-D3(BJ)": 76.5, "ωB97M-V in C-PCM": 79.9}, {"member": "Si(CH₃)₂(OH)–OSi(OH)₃", "note": "Associative.", "ωB97M-V": 84.6, "PBE0-D3(BJ)": 84.6, "r²SCAN-D4": 76.9, "LC-ωPBE-D3(BJ)": 88.1, "ωB97M-V in C-PCM": 93.1}, {"member": "Si(CH₃)₃–OSi(OH)₃", "note": "Associative.", "ωB97M-V": 112.3, "PBE0-D3(BJ)": 119.3, "r²SCAN-D4": 110.3, "LC-ωPBE-D3(BJ)": 119.9, "CCSD(T)": 126.6, "ωB97M-V in C-PCM": 130.1}], "agreement": {"margin": 4.0, "all methods": {"on_each_member's_sign": {"agree": 4, "disagree": 0}, "on_each_pair's_order": {"agree": 6, "disagree": 0}}, "PBE0-D3(BJ) against ωB97M-V": {"on_each_member's_sign": {"agree": 4, "disagree": 0}, "on_each_pair's_order": {"agree": 6, "disagree": 0}, "mean_difference": -0.075, "mean_absolute_difference_as_percent_of_the_mean_size": 4.3, "mean_absolute_difference_in_changes_between_members_as_percent_of_their_mean_size": 20.9}, "r²SCAN-D4 against ωB97M-V": {"on_each_member's_sign": {"agree": 4, "disagree": 0}, "on_each_pair's_order": {"agree": 6, "disagree": 0}, "mean_difference": -7.75, "mean_absolute_difference_as_percent_of_the_mean_size": 9.4, "mean_absolute_difference_in_changes_between_members_as_percent_of_their_mean_size": 17.0}, "LC-ωPBE-D3(BJ) against ωB97M-V": {"on_each_member's_sign": {"agree": 4, "disagree": 0}, "on_each_pair's_order": {"agree": 6, "disagree": 0}, "mean_difference": 3.4, "mean_absolute_difference_as_percent_of_the_mean_size": 4.1, "mean_absolute_difference_in_changes_between_members_as_percent_of_their_mean_size": 12.5}, "ωB97M-V in C-PCM against ωB97M-V": {"on_each_member's_sign": {"agree": 4, "disagree": 0}, "on_each_pair's_order": {"agree": 6, "disagree": 0}, "mean_difference": 8.85, "mean_absolute_difference_as_percent_of_the_mean_size": 10.7, "mean_absolute_difference_in_changes_between_members_as_percent_of_their_mean_size": 25.7}, "CCSD(T) against ωB97M-V": {"on_each_member's_sign": {"agree": 2, "disagree": 0}, "on_each_pair's_order": {"agree": 1, "disagree": 0}, "mean_difference": 13.5, "mean_absolute_difference_as_percent_of_the_mean_size": 15.9, "mean_absolute_difference_in_changes_between_members_as_percent_of_their_mean_size": 2.8}}}, {"quantity": "the path's highest free energy above the separate reactants at 25 °C, in kJ/mol", "methods_and_checks": ["Each cluster is a free molecule, whose name gives the bond that breaks after a dash, or as atoms 1 and 2 of its SMILES, and one step's rate isn't a film's etch rate. The functionals' values are def2-TZVPD single points by PySCF 2.15.1, in SMD water unless another continuum is named, on B3LYP-D4's structures, which a learned potential proposed, and with B3LYP-D4's vibrations. Any CCSD(T) is Psi4 1.11's DLPNO, with MP2's correction to the basis limit and ωB97M-V's solvation. The separate reactants are the cluster alone, and the etchant with its waters, each at 1 mol/L but for water, which is pure. Every method's barrier is along the path whose top is the lowest found by ωB97M-V, though it may start from a minimum beside that path, and every method's highest free energy is on that same path, which needn't be the lowest by the other methods. These calculations missed their check against measurements. ωB97M-V's barriers are 13 kJ/mol (17%) off on average for molecules in water, and order 49 of 53 clearly different pairs rightly, but its differences are about as far off as the measured ones are large. Against films' etch rates it's 27 kJ/mol (30%) off for Si, Ge and their compounds, and 44 (54%) too low for metals' oxides. It orders only 24 of 35 clear pairs of films rightly, and wrongly makes nitride faster than silica in dilute HF, and Ge slower than Si in H₂O₂."], "members": [{"member": "Si(OH)₃–OSi(OH)₃", "ωB97M-V": 58.3, "PBE0-D3(BJ)": 54.5, "r²SCAN-D4": 47.8, "LC-ωPBE-D3(BJ)": 59.5, "CCSD(T)": 71.1, "ωB97M-V in C-PCM": 62.7}, {"member": "Si(CH₃)(OH)₂–OSi(OH)₃", "ωB97M-V": 75.2, "PBE0-D3(BJ)": 71.7, "r²SCAN-D4": 64.4, "LC-ωPBE-D3(BJ)": 76.5, "ωB97M-V in C-PCM": 79.9}, {"member": "Si(CH₃)₂(OH)–OSi(OH)₃", "ωB97M-V": 84.6, "PBE0-D3(BJ)": 84.6, "r²SCAN-D4": 76.9, "LC-ωPBE-D3(BJ)": 88.1, "ωB97M-V in C-PCM": 93.1}, {"member": "Si(CH₃)₃–OSi(OH)₃", "ωB97M-V": 112.3, "PBE0-D3(BJ)": 119.3, "r²SCAN-D4": 110.3, "LC-ωPBE-D3(BJ)": 119.9, "CCSD(T)": 126.6, "ωB97M-V in C-PCM": 130.1}], "agreement": {"margin": 4.0, "all methods": {"on_each_member's_sign": {"agree": 4, "disagree": 0}, "on_each_pair's_order": {"agree": 6, "disagree": 0}}, "PBE0-D3(BJ) against ωB97M-V": {"on_each_member's_sign": {"agree": 4, "disagree": 0}, "on_each_pair's_order": {"agree": 6, "disagree": 0}, "mean_difference": -0.075, "mean_absolute_difference_as_percent_of_the_mean_size": 4.3, "mean_absolute_difference_in_changes_between_members_as_percent_of_their_mean_size": 20.9}, "r²SCAN-D4 against ωB97M-V": {"on_each_member's_sign": {"agree": 4, "disagree": 0}, "on_each_pair's_order": {"agree": 6, "disagree": 0}, "mean_difference": -7.75, "mean_absolute_difference_as_percent_of_the_mean_size": 9.4, "mean_absolute_difference_in_changes_between_members_as_percent_of_their_mean_size": 17.0}, "LC-ωPBE-D3(BJ) against ωB97M-V": {"on_each_member's_sign": {"agree": 4, "disagree": 0}, "on_each_pair's_order": {"agree": 6, "disagree": 0}, "mean_difference": 3.4, "mean_absolute_difference_as_percent_of_the_mean_size": 4.1, "mean_absolute_difference_in_changes_between_members_as_percent_of_their_mean_size": 12.5}, "ωB97M-V in C-PCM against ωB97M-V": {"on_each_member's_sign": {"agree": 4, "disagree": 0}, "on_each_pair's_order": {"agree": 6, "disagree": 0}, "mean_difference": 8.85, "mean_absolute_difference_as_percent_of_the_mean_size": 10.7, "mean_absolute_difference_in_changes_between_members_as_percent_of_their_mean_size": 25.7}, "CCSD(T) against ωB97M-V": {"on_each_member's_sign": {"agree": 2, "disagree": 0}, "on_each_pair's_order": {"agree": 1, "disagree": 0}, "mean_difference": 13.5, "mean_absolute_difference_as_percent_of_the_mean_size": 15.9, "mean_absolute_difference_in_changes_between_members_as_percent_of_their_mean_size": 2.8}}}, {"quantity": "the free energy of the whole reaction with the neutral reagent, between separate molecules with no explicit water at 25 °C, in kJ/mol", "methods_and_checks": ["Each cluster is a free molecule, whose name gives the bond that breaks after a dash, or as atoms 1 and 2 of its SMILES, and one step's rate isn't a film's etch rate. The functionals' values are def2-TZVPD single points by PySCF 2.15.1, in SMD water unless another continuum is named, on B3LYP-D4's structures, which a learned potential proposed, and with B3LYP-D4's vibrations. Any CCSD(T) is Psi4 1.11's DLPNO, with MP2's correction to the basis limit and ωB97M-V's solvation. The separate reactants are the cluster alone, and the etchant with its waters, each at 1 mol/L but for water, which is pure.", "Against eight measured equilibria, ωB97M-V's net reactions are 28 kJ/mol (109%) too favourable for the four in which HF replaces a borate's OH, and 6 (47%) off on average for the rest.", "Against the NBS tables (Wagman et al., J. Phys. Chem. Ref. Data 11, Suppl. 2, 1982), ωB97M-V in SMD hydrates a lone HF 14 kJ/mol (43%) too weakly, and a water 4 kJ/mol (16%) too strongly, which by itself makes the side with HF too high."], "members": [{"member": "Si(OH)₃–OSi(OH)₃", "ωB97M-V": -34.1, "PBE0-D3(BJ)": -32.7, "r²SCAN-D4": -37.0, "LC-ωPBE-D3(BJ)": -31.2, "CCSD(T)": -33.4, "ωB97M-V in C-PCM": -30.8}, {"member": "Si(CH₃)(OH)₂–OSi(OH)₃", "ωB97M-V": -35.1, "PBE0-D3(BJ)": -32.9, "r²SCAN-D4": -37.4, "LC-ωPBE-D3(BJ)": -32.6, "CCSD(T)": -33.5, "ωB97M-V in C-PCM": -30.2}, {"member": "Si(CH₃)₂(OH)–OSi(OH)₃", "ωB97M-V": -39.1, "PBE0-D3(BJ)": -37.1, "r²SCAN-D4": -41.9, "LC-ωPBE-D3(BJ)": -35.7, "CCSD(T)": -37.4, "ωB97M-V in C-PCM": -36.4}, {"member": "Si(CH₃)₃–OSi(OH)₃", "ωB97M-V": -38.7, "PBE0-D3(BJ)": -36.5, "r²SCAN-D4": -41.7, "LC-ωPBE-D3(BJ)": -35.2, "CCSD(T)": -36.7, "ωB97M-V in C-PCM": -35.7}], "agreement": {"margin": 4.0, "all methods": {"on_each_member's_sign": {"agree": 4, "disagree": 0}, "on_each_pair's_order": {"agree": 0, "disagree": 0, "too_close_to_tell": 6}}, "PBE0-D3(BJ) against ωB97M-V": {"on_each_member's_sign": {"agree": 4, "disagree": 0}, "on_each_pair's_order": {"agree": 1, "disagree": 0, "too_close_to_tell": 5}, "mean_difference": 1.95, "mean_absolute_difference_as_percent_of_the_mean_size": 5.3, "mean_absolute_difference_in_changes_between_members_as_percent_of_their_mean_size": null}, "r²SCAN-D4 against ωB97M-V": {"on_each_member's_sign": {"agree": 4, "disagree": 0}, "on_each_pair's_order": {"agree": 2, "disagree": 0, "too_close_to_tell": 4}, "mean_difference": -2.75, "mean_absolute_difference_as_percent_of_the_mean_size": 7.5, "mean_absolute_difference_in_changes_between_members_as_percent_of_their_mean_size": null}, "LC-ωPBE-D3(BJ) against ωB97M-V": {"on_each_member's_sign": {"agree": 4, "disagree": 0}, "on_each_pair's_order": {"agree": 1, "disagree": 0, "too_close_to_tell": 5}, "mean_difference": 3.08, "mean_absolute_difference_as_percent_of_the_mean_size": 8.4, "mean_absolute_difference_in_changes_between_members_as_percent_of_their_mean_size": null}, "CCSD(T) against ωB97M-V": {"on_each_member's_sign": {"agree": 4, "disagree": 0}, "on_each_pair's_order": {"agree": 0, "disagree": 0, "too_close_to_tell": 6}, "mean_difference": 1.5, "mean_absolute_difference_as_percent_of_the_mean_size": 4.1, "mean_absolute_difference_in_changes_between_members_as_percent_of_their_mean_size": null}, "ωB97M-V in C-PCM against ωB97M-V": {"on_each_member's_sign": {"agree": 4, "disagree": 0}, "on_each_pair's_order": {"agree": 2, "disagree": 0, "too_close_to_tell": 4}, "mean_difference": 3.48, "mean_absolute_difference_as_percent_of_the_mean_size": 9.5, "mean_absolute_difference_in_changes_between_members_as_percent_of_their_mean_size": null}}}]}